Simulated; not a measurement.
{"material": "amorphous SiO₂/largely crystalline HfO₂ with an oxide layer of Tb", "family": "dipole layers between amorphous silica and largely crystalline hafnia", "design": {"dopant": "Tb", "codopant": null, "share": 50}, "added_cations_1e14_per_cm2": {"Tb": 7.26}, "method": "Learned potentials made this structure. NEP89 quenched the two films, and PET-MAD relaxed them, and then, with every mass set to 25 u, melted the middle of the stack at 5000 K, held it at 3200 K for 4.5 ps, cooled it to 1400 K in 9 ps and then to 100 K, and relaxed it. r²SCAN in our DFT code at 500 eV (PAW, Γ point, dipole correction) then relaxed it for up to 12 steps, towards 0.12 eV/Å. Atoms tagged 0 stayed where the potentials put them, and those tagged 2 moved as one body. The undoped stacks' and crystalline oxides' values were calculated beforehand in our DFT code, with the same PAW files. A threshold shift is the vacuum step of a blank, which is the same stack with a layer of HfO₂, less this stack's. The learned potential is poor for open 4f shells, so it melted Y in place of Tb, and only the DFT relaxation tells the two apart. There Tb is trivalent, with its 4f electrons held in the core, so their levels are left out of the gap.", "check_against_measurements": "This method missed its check: for six elements, differences between mean shifts were 0.32 V off, where 0.25 was allowed and predicting no change gives 0.44. That supports a large change's direction, and not its size. The other quantities are unchecked. No measured shift was compared for Tb.", "limits": "There is no silicon channel, gate metal or fixed charge, and the layer was put at the interface by hand. The potentials have no explicit long-range electrostatics. PET-MAD's energies favour large dipoles more than r²SCAN's do, so it probably exaggerates differences between layers. The slab's free faces can set its gap. The melt's height is fixed by an assumed volume for each oxide, which the added thickness mostly repeats.", "note": "This is one small glass. Its step scatters from glass to glass by 0.6 to 1.2 V, depending on the layer, so only the mean of many is a prediction. A state's shares are as our DFT code divides it among the atoms, and another division would give other shares.", "caution": "Some of these results are doubtful; see the notes after them.", "zero_of_the_shifts": "The blank only adds HfO₂ to HfO₂, which should shift nothing, yet its vacuum step lies 0.26 ± 0.05 V from that of the stack with no layer, for an unknown cause. So the zero of these shifts is unsure by about that much, and those from the blank were mostly more negative than the measured ones.", "threshold_shift_of_all_cells_V": {"mean": -0.387, "standard_error": 0.08, "cells": 128, "mean_from_the_stack_with_no_layer": -0.123}, "r2SCAN": {"vacuum_step_hafnia_less_silica_eV": -2.521, "slab_gap_eV": 3.099, "highest_filled_state_shares": {"Si": 0.05, "O": 0.94, "Hf": 0.0, "Tb": 0.01}, "lowest_empty_state_shares": {"Si": 0.0, "O": 0.41, "Hf": 0.59, "Tb": 0.0}, "threshold_shift_V": 1.125, "largest_force_left_eV_per_angstrom": 0.086, "dopants": {"Tb": {"effective_coordination_number": 5.32, "oxygen_bond_angstrom": 2.273, "share_of_its_oxygens_on_Si": 0.6, "share_of_its_oxygens_on_Hf": 0.47}}, "Si_O_Si_bridges": 39, "oxygens_on_one_Si": 18, "O_O_bonds": 0}, "structure_from_the_learned_potentials": {"cell_angstrom": [10.5, 10.5, 29.0], "elements": "Si O O Si O O O O O O O O O O Si O O O O Si O Si O Si O O O Si O O Si O Si Si O O O O O Si O O Si Si Si Si Si O O O O O O Si Si O O O Si Si Si Si O O O O O O Si Si O O O O Hf O O Hf Hf O O Hf O O O O O Hf Hf O O Hf Hf O O Hf O O O O O Hf O O O Hf Hf Hf O O Hf O O O Hf O O O O O O O O Hf O Hf Hf Hf Hf O O O O O O O O Hf Hf Hf Hf O O O Tb O Tb O O O O O Tb O O O Tb O Tb O Tb Tb O Tb", "tags": "10011111001101001000000010101101100110010001010000011001001111001111100122122122222111111222112121112121222112121222112211221121211122121222111111111111111111111111", "positions_angstrom": [[4.714, 5.476, 9.694], [6.033, 1.217, 6.198], [3.886, 8.082, 8.514], [2.908, 3.347, 13.965], [6.734, 7.402, 15.906], [0.913, 6.091, 11.664], [10.13, 0.895, 9.488], [9.257, 1.85, 11.746], [4.447, 2.524, 7.924], [1.002, 2.716, 5.161], [2.717, 2.09, 12.913], [2.897, 4.747, 13.164], [8.086, 0.843, 7.883], [1.5, 7.733, 9.663], [3.244, 1.565, 8.454], [6.092, 9.52, 7.73], [4.215, 4.154, 16.826], [9.304, 9.105, 7.932], [6.905, 5.936, 5.926], [1.547, 9.244, 5.765], [5.449, 5.414, 8.177], [9.769, 4.477, 8.393], [0.288, 3.91, 7.293], [2.596, 6.413, 5.888], [7.802, 1.613, 13.997], [10.462, 9.365, 5.485], [6.809, 8.42, 12.006], [6.982, 0.121, 6.9], [0.397, 7.4, 13.655], [2.9, 5.548, 9.907], [2.14, 1.703, 5.776], [4.448, 3.008, 14.429], [5.25, 3.758, 15.588], [4.805, 9.402, 8.701], [7.857, 9.764, 5.832], [9.132, 3.321, 9.336], [2.102, 9.141, 14.189], [8.753, 5.523, 7.703], [1.642, 5.239, 5.29], [6.794, 8.95, 16.336], [5.622, 3.816, 6.025], [9.032, 7.354, 5.869], [8.516, 5.862, 6.139], [9.032, 1.084, 13.142], [4.952, 2.414, 6.374], [8.287, 8.939, 11.578], [9.152, 8.893, 6.297], [4.192, 6.049, 5.868], [2.104, 0.169, 5.224], [2.278, 7.878, 5.183], [9.487, 4.816, 5.278], [2.961, 1.699, 9.984], [8.245, 9.751, 10.19], [5.515, 5.344, 6.541], [2.284, 7.912, 8.265], [5.208, 9.423, 10.268], [2.138, 6.531, 7.443], [2.01, 1.713, 7.412], [8.995, 10.409, 8.89], [10.066, 6.62, 12.512], [1.361, 6.159, 10.088], [10.013, 2.323, 10.343], [3.814, 0.082, 8.292], [1.738, 9.137, 7.368], [0.185, 5.475, 9.293], [4.89, 4.127, 10.467], [6.219, 2.713, 16.344], [5.417, 9.827, 16.199], [5.322, 8.198, 11.346], [0.465, 4.179, 5.703], [3.65, 2.209, 5.426], [4.183, 8.39, 12.496], [7.475, 10.119, 23.773], [2.227, 3.108, 23.79], [7.696, 8.464, 19.777], [2.227, 10.112, 23.778], [4.67, 6.605, 23.839], [2.743, 8.119, 19.657], [6.099, 3.108, 22.299], [9.914, 3.112, 23.836], [7.474, 3.115, 23.766], [0.854, 10.113, 22.306], [9.916, 6.615, 23.83], [9.78, 2.887, 16.43], [1.8, 3.295, 15.121], [1.441, 8.27, 18.116], [6.336, 3.057, 20.137], [7.545, 4.792, 19.67], [1.046, 1.631, 15.85], [2.227, 6.615, 23.789], [4.67, 3.103, 23.834], [0.856, 3.114, 22.315], [2.357, 4.841, 19.736], [3.628, 3.251, 19.6], [10.24, 4.863, 22.021], [5.13, 10.15, 18.472], [2.263, 8.36, 21.827], [3.992, 1.275, 18.109], [8.891, 10.1, 20.106], [8.131, 9.707, 15.816], [7.511, 8.362, 21.821], [10.294, 3.208, 18.371], [10.238, 8.364, 22.015], [4.103, 8.426, 18.038], [2.266, 4.865, 21.833], [8.769, 8.363, 23.403], [3.519, 1.355, 23.412], [7.86, 1.318, 19.766], [6.576, 1.25, 18.234], [7.513, 4.87, 21.817], [10.354, 9.932, 18.57], [4.67, 10.105, 23.837], [9.407, 8.076, 18.77], [9.916, 10.113, 23.829], [8.766, 1.363, 23.4], [7.51, 1.364, 21.815], [3.579, 10.052, 19.88], [1.16, 6.608, 20.151], [10.238, 1.366, 22.016], [4.983, 1.356, 22.015], [6.314, 10.055, 20.194], [1.164, 4.82, 18.086], [4.988, 4.859, 22.024], [3.519, 8.355, 23.412], [8.84, 3.106, 19.785], [0.048, 6.592, 17.965], [8.766, 4.863, 23.404], [2.526, 1.41, 19.613], [6.101, 10.109, 22.304], [1.085, 3.081, 20.161], [6.84, 8.876, 18.004], [1.308, 1.756, 17.954], [2.263, 1.368, 21.827], [4.987, 8.357, 22.021], [10.29, 0.912, 14.257], [7.476, 6.614, 23.783], [9.25, 1.131, 18.197], [0.857, 6.614, 22.312], [6.105, 6.609, 22.309], [3.522, 4.856, 23.417], [5.243, 2.963, 18.292], [1.086, 10.301, 20.057], [6.814, 6.66, 20.147], [3.348, 7.09, 15.63], [7.985, 1.473, 16.144], [9.856, 6.981, 16.173], [4.854, 6.356, 17.056], [2.796, 0.721, 15.489], [6.25, 4.805, 18.21], [0.795, 3.139, 10.732], [6.064, 5.079, 15.207], [9.107, 5.209, 18.402], [2.73, 9.108, 16.331], [5.233, 6.783, 10.545], [9.288, 7.669, 11.527], [8.889, 9.913, 12.794], [8.155, 5.805, 15.237], [0.501, 10.075, 16.558], [2.657, 7.005, 13.566], [8.998, 5.7, 13.283], [3.461, 0.14, 13.524], [10.152, 9.101, 14.773], [3.647, 6.304, 19.286], [2.878, 3.451, 11.088]]}, "structure_after_r2SCAN": {"cell_angstrom": [10.5, 10.5, 29.0], "elements": "Si O O Si O O O O O O O O O O Si O O O O Si O Si O Si O O O Si O O Si O Si Si O O O O O Si O O Si Si Si Si Si O O O O O O Si Si O O O Si Si Si Si O O O O O O Si Si O O O O Hf O O Hf Hf O O Hf O O O O O Hf Hf O O Hf Hf O O Hf O O O O O Hf O O O Hf Hf Hf O O Hf O O O Hf O O O O O O O O Hf O Hf Hf Hf Hf O O O O O O O O Hf Hf Hf Hf O O O Tb O Tb O O O O O Tb O O O Tb O Tb O Tb Tb O Tb", "tags": "10011111001101001000000010101101100110010001010000011001001111001111100122122122222111111222112121112121222112121222112211221121211122121222111111111111111111111111", "positions_angstrom": [[4.771, 5.493, 9.689], [6.033, 1.217, 6.198], [3.886, 8.082, 8.514], [3.244, 3.414, 13.952], [7.237, 7.41, 15.856], [1.038, 5.95, 11.598], [10.217, 0.913, 9.366], [9.54, 1.813, 11.696], [4.447, 2.524, 7.924], [1.002, 2.716, 5.161], [2.922, 2.193, 12.901], [3.135, 4.797, 13.14], [8.086, 0.843, 7.883], [1.528, 7.719, 9.676], [3.244, 1.565, 8.454], [6.092, 9.52, 7.73], [4.678, 4.179, 16.809], [9.304, 9.105, 7.932], [6.905, 5.936, 5.926], [1.547, 9.244, 5.765], [5.449, 5.414, 8.177], [9.769, 4.477, 8.393], [0.288, 3.91, 7.293], [2.596, 6.413, 5.888], [8.203, 1.648, 13.991], [10.462, 9.365, 5.485], [6.983, 8.433, 11.96], [6.982, 0.121, 6.9], [0.68, 7.355, 13.547], [2.982, 5.564, 9.832], [2.14, 1.703, 5.776], [4.808, 3.131, 14.325], [5.642, 3.789, 15.509], [4.805, 9.402, 8.701], [7.857, 9.764, 5.832], [9.132, 3.321, 9.337], [2.319, 9.115, 14.147], [8.753, 5.523, 7.703], [1.642, 5.239, 5.29], [7.289, 8.953, 16.297], [5.622, 3.816, 6.025], [9.032, 7.354, 5.869], [8.516, 5.862, 6.139], [9.37, 1.06, 13.097], [4.952, 2.414, 6.374], [8.483, 8.936, 11.574], [9.152, 8.893, 6.297], [4.192, 6.049, 5.868], [2.104, 0.169, 5.224], [2.278, 7.878, 5.183], [9.487, 4.816, 5.278], [3.033, 1.661, 10.015], [8.392, 9.782, 10.215], [5.515, 5.344, 6.541], [2.284, 7.912, 8.265], [5.281, 9.437, 10.251], [2.138, 6.531, 7.443], [2.01, 1.713, 7.412], [9.041, 10.428, 8.857], [10.273, 6.571, 12.47], [1.423, 6.121, 10.023], [10.123, 2.324, 10.232], [3.814, 0.082, 8.292], [1.738, 9.137, 7.368], [0.199, 5.502, 9.25], [4.968, 4.157, 10.477], [6.624, 2.727, 16.224], [5.921, 9.835, 16.203], [5.495, 8.214, 11.306], [0.465, 4.179, 5.703], [3.65, 2.209, 5.426], [4.377, 8.442, 12.474], [8.095, 10.132, 23.702], [2.847, 3.121, 23.72], [8.26, 8.471, 19.706], [2.847, 10.125, 23.708], [5.29, 6.618, 23.769], [3.289, 8.152, 19.568], [6.719, 3.121, 22.228], [10.534, 3.124, 23.766], [8.094, 3.128, 23.696], [1.474, 10.126, 22.236], [10.536, 6.628, 23.76], [10.234, 2.929, 16.378], [2.23, 3.352, 15.193], [1.969, 8.3, 18.035], [6.902, 3.08, 20.063], [8.102, 4.806, 19.583], [1.475, 1.624, 15.751], [2.847, 6.628, 23.718], [5.29, 3.116, 23.764], [1.476, 3.127, 22.245], [2.923, 4.866, 19.65], [4.186, 3.266, 19.533], [10.859, 4.875, 21.95], [5.669, 10.166, 18.416], [2.883, 8.373, 21.756], [4.519, 1.282, 18.025], [9.456, 10.107, 20.032], [8.612, 9.738, 15.811], [8.131, 8.375, 21.751], [10.842, 3.238, 18.298], [10.858, 8.377, 21.944], [4.608, 8.46, 17.971], [2.886, 4.878, 21.763], [9.389, 8.376, 23.333], [4.139, 1.368, 23.341], [8.42, 1.332, 19.684], [7.115, 1.29, 18.154], [8.133, 4.883, 21.747], [10.898, 9.94, 18.507], [5.29, 10.118, 23.766], [9.958, 8.074, 18.711], [10.536, 10.126, 23.759], [9.386, 1.376, 23.33], [8.13, 1.376, 21.744], [4.151, 10.078, 19.831], [1.749, 6.626, 20.093], [10.858, 1.379, 21.946], [5.603, 1.369, 21.944], [6.9, 10.083, 20.124], [1.714, 4.844, 18.017], [5.608, 4.872, 21.953], [4.139, 8.368, 23.342], [9.402, 3.125, 19.715], [0.599, 6.616, 17.871], [9.386, 4.875, 23.333], [3.074, 1.437, 19.518], [6.72, 10.122, 22.234], [1.657, 3.092, 20.085], [7.358, 8.854, 17.96], [1.844, 1.77, 17.853], [2.883, 1.38, 21.756], [5.606, 8.369, 21.951], [10.691, 0.903, 14.151], [8.096, 6.627, 23.712], [9.802, 1.149, 18.144], [1.477, 6.626, 22.241], [6.725, 6.622, 22.238], [4.142, 4.869, 23.346], [5.775, 2.993, 18.214], [1.664, 10.301, 19.976], [7.382, 6.666, 20.089], [3.762, 7.148, 15.561], [8.438, 1.496, 16.117], [10.341, 6.979, 16.125], [5.328, 6.394, 16.954], [3.208, 0.736, 15.24], [6.847, 4.798, 18.087], [0.907, 3.18, 10.502], [6.436, 5.136, 15.172], [9.674, 5.232, 18.35], [3.254, 9.198, 16.229], [5.324, 6.8, 10.534], [9.46, 7.644, 11.534], [9.141, 9.893, 12.784], [8.596, 5.687, 15.306], [0.992, 10.102, 16.49], [2.939, 6.989, 13.532], [9.256, 5.651, 13.303], [3.49, 0.104, 13.168], [10.552, 9.071, 14.722], [4.206, 6.323, 19.2], [2.958, 3.491, 11.058]]}, "notes_on_the_results": {"known_limit": "Where our DFT code holds a lanthanide's 4f shell in the core, it uses pslibrary's PAW files with an added f projector. That projector was set by agreement with VASP, so a repeat in VASP isn't wholly independent. "}, "run_times": ["melt and quench of 2 cells with the learned potential PET-MAD, 64 runs (164 atoms): 2,140 to 5,360 s each on 4 vCPUs (AMD EPYC, Intel Xeon).", "r²SCAN relaxation in our DFT code, 128 runs (164 atoms): 125 to 1,209 s each on 16 vCPUs (AMD EPYC, Intel Xeon).", "HSE06 single point in our DFT code, 4 runs (164 atoms): 485 to 1,834 s each on 16 vCPUs (AMD EPYC, Intel Xeon)."]}